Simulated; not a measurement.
{"formula": "Ba2SrAu2", "space_group": "P4/mbm", "property": "orbital make-up of the electronic states", "method": {"name": "r²SCAN, with Löwdin's projections of the states", "program": "our DFT code", "known_error": "In our tests on 61 crystals, our DFT code and VASP agreed within 0.05 eV on a centre and 1 point on a share nine times in ten, but another choice of orbitals often changes a share by 10 to 60% of itself, and typically moves a centre by 0.1 eV, or by 0.3 for an early metal's d and 0.7 for a metal's p."}, "notes": ["Our DFT code projects the states on free atoms' orbitals, made orthogonal by Löwdin's method, and our own script averages over energy, so counts and shares are approximate.", "A shell's centre is the mean energy of the middle 80% of its filled states, over all its element's atoms, and its marks are the means around their 10% and 90% points. Its count includes its share of the bonds, so a formally empty shell has one too.", "Energies are from the Fermi level, and states are counted down to −12 eV, or −17 for Ba 5p. A shell may have gaps between its marks, so its centre is a mean and needn't be a level. Weight in a distant band can pull a mark far out, and the centre too.", "Densities of states are of both spins, and are converged to about 5%, except beside narrow peaks and in dips. Those at the Fermi level are averaged over about 0.1 eV, so beside a steep edge they take in its tail.", "The rest of the states lies in shells that aren't named, such as most elements' outer s, or in no orbital, as between the atoms. Most metals' empty p shells aren't projected on, so their neighbours' counts and shares take in part of that weight.", "The empty d shells of Ba and Sr are projected on for the shares, and not for the counts.", "The d shells of Ba and Sr are wide enough to take in part of the neighbours' states, so their weight at the Fermi level can be too high.", "These states are calculated without spin–orbit coupling, which would split Au 5d and Ba 5p."], "structure": {"cell": {"a": 8.8, "c": 4.646}, "sites": [["Ba", "4g", 0.1555, 0.6555, 0], ["Sr", "2b", 0, 0, 0.5], ["Au", "4h", 0.3555, 0.8555, 0.5]], "relaxed_in": "r²SCAN", "starting_structure": "a calculated one from the Open Quantum Materials Database"}, "values": {"filled_shells": {"Ba 5p": {"electrons_per_atom": 6.0, "centre_eV": -14.34, "lower_mark_eV": -14.6, "upper_mark_eV": -14.2}, "Au 5d": {"electrons_per_atom": 9.9, "centre_eV": -4.63, "lower_mark_eV": -4.9, "upper_mark_eV": -4.4}}, "states_at_the_fermi_level_per_eV_per_atom": 0.71, "mean_states_per_eV_per_atom_in_ranges_from_the_fermi_level": {"−1.5 to 0 eV": 0.5, "−0.3 to 0 eV": 0.72, "0 to 0.3 eV": 0.65, "0 to 1.5 eV": 1.13}, "shares_at_the_fermi_level_percent": {"Ba 5d": 46, "Sr 4d": 21, "Au 5d": 2, "the rest": 32}, "states_at_the_fermi_level_per_eV_per_atom_of_its_element": {"Ba 5d": 0.8, "Sr 4d": 0.73, "Au 5d": 0.035}}, "ground_state": {"method": "r²SCAN", "program": "our DFT code", "energy_above_hull_meV_per_atom": 16, "magnetic_order": "none"}, "notes_on_the_results": {"notes": ["Within 1.5 eV of the Fermi level the density of states, per eV and atom and averaged over about 0.1 eV, is highest (1.85) at +0.65 eV. It stays above half of that from +0.43 to +1.18 eV. Within 1.5 eV of the Fermi level it is lowest (0.21) at −0.70 eV."]}, "run_times": {"this_property": ["Our DFT code, r²SCAN single point with density of states, 2 runs (10 atoms, 128 k-points, 896-point k-mesh for the density of states): 17 to 26 s each on 16 vCPUs (AMD EPYC).", "Of these, the runs added for the analysis of the shells (methods run: r²SCAN) used 4.5 vCPU-minutes.", "Of these, the runs added for the analysis of the Fermi level (methods run: r²SCAN) used 6.9 vCPU-minutes.", "A calculation may also rest on runs that weren't added for it."]}}